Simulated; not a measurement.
{"formula": "Cu3(AsO4)2", "space_group": "P-1", "property": "dielectric response", "method": {"name": "r²SCAN finite displacements for the vibrations and the Born charges, by forces and Berry phases, and HSE06 perturbation theory for the electronic permittivity, at 0 K, in its magnetic order", "program": "dft", "known_error": "In our tests of this method on magnetic insulators in which HSE06 gave a value, most of them with a U, the electronic permittivity was typically 5% from the measured one (12 crystals, whose mean errors reached 10%), and the static one typically 7% (15, many measured at room temperature, whose mean errors reached 21%)."}, "notes": ["Perturbation theory here doesn't take r²SCAN with spin, so the electronic permittivity is HSE06's, on the same structure.", "The indices and the reflectance, at normal incidence, hold well below the gap and above the vibrations, and the polarisability is by Clausius and Mossotti's relation. A single permittivity is a mean over directions, and the single index and the reflectance follow from the mean electronic permittivity. The principal indices are listed lowest first, and the birefringence is their spread.", "Tensors have x along a and y in the plane of a and b, and a Born tensor is that of the atom at its site's listed position, with a row for each direction of the field. An element's sites are numbered in the structure's order.", "The listed frequencies are harmonic, at Γ and transverse, with each degenerate set given once. Stability away from Γ wasn't calculated.", "The remaining notes are on the crystal's structure and ground state.", "r²SCAN can choose the wrong magnetic order, or give one to a crystal that really has none."], "caution": "Some of these results are doubtful; see the notes after them.", "structure": {"cell": {"a": 5.038, "b": 5.499, "c": 6.344, "alpha": 71.34, "beta": 86.68, "gamma": 68.29}, "sites": [["Cu", "1a", 0, 0, 0], ["Cu", "2i", 0.2623, 0.1997, 0.3288], ["As", "2i", 0.3616, 0.346, 0.7825], ["O", "2i", 0.1426, 0.6635, 0.6392], ["O", "2i", 0.2157, 0.2127, 0.0236], ["O", "2i", 0.315, 0.6551, 0.1607], ["O", "2i", 0.3789, 0.1232, 0.6379]], "relaxed_in": "r²SCAN", "starting_structure": "a calculated one from the Materials Project"}, "values": {"static_permittivity": 7.39, "electronic_permittivity": 3.58, "ionic_permittivity": 3.81, "refractive_index": 1.89, "principal_refractive_indices": [1.806, 1.874, 1.99], "birefringence": 0.184, "reflectance_below_the_gap": 0.095, "electronic_polarisability_Å3_per_formula_unit": 17.0, "static_permittivity_tensor": [[7.03, -0.25, 0.22], [-0.25, 8.11, 0.3], [0.22, 0.3, 7.04]], "electronic_permittivity_tensor": [[3.68, -0.24, 0.23], [-0.24, 3.57, -0.02], [0.23, -0.02, 3.48]], "born_charges_e": [{"site": "Cu1", "mean": 1.89, "tensor": [[2.54, -0.18, 0.56], [-0.05, 1.9, -0.3], [0.29, -0.45, 1.22]]}, {"site": "Cu2", "mean": 2.16, "tensor": [[1.99, -0.28, 0.18], [-0.62, 2.06, 0.23], [0.37, 0.11, 2.41]]}, {"site": "As", "mean": 3.87, "tensor": [[3.88, -0.44, -0.02], [-0.16, 3.98, -0.11], [-0.03, 0.41, 3.75]]}, {"site": "O1", "mean": -1.7, "tensor": [[-1.85, 0.75, -0.15], [0.69, -2.03, 0.41], [-0.15, 0.23, -1.21]]}, {"site": "O2", "mean": -1.72, "tensor": [[-1.65, -0.29, 0.38], [-0.23, -1.23, -0.1], [0.42, 0.04, -2.29]]}, {"site": "O3", "mean": -1.71, "tensor": [[-2.38, 0.18, -0.42], [0.26, -1.52, 0.3], [-0.42, 0.21, -1.24]]}, {"site": "O4", "mean": -1.83, "tensor": [[-1.25, 0.18, -0.24], [0.09, -2.21, -0.58], [-0.33, -0.78, -2.03]]}], "infrared_active_frequencies_cm-1": [94, 123, 161, 195, 243, 254, 267, 282, 331, 343, 408, 475, 513, 581, 708, 777, 803, 862], "permittivity_that_each_adds": [0.31, 0.13, 0.57, 0.13, 0.04, 0.44, 0.12, 0.31, 0.04, 0.01, 0.34, 0.2, 0.26, 0.19, 0.34, 0.11, 0.13, 0.15], "other_optical_frequencies_cm-1": [91, 113, 148, 159, 187, 216, 244, 300, 324, 355, 399, 474, 501, 551, 748, 780, 809, 867], "highest_polar_longitudinal_frequency_cm-1": 936}, "measured": ["Measured on Cu3(AsO4)2 (lammerite, P21/c): refractive index 1.9 (at 589 nm)."], "ground_state": {"method": "r²SCAN", "program": "dft", "energy_above_hull_meV_per_atom": 0, "magnetic_order": "antiferromagnetic"}, "notes_on_the_results": {"notes": ["Of the 3.81 that the ions add to the mean permittivity, 0.57 comes from the vibration at 161 cm⁻¹ (kinetic energy 57% O and 37% Cu), 0.44 from that at 254 cm⁻¹ (70% O and 27% Cu) and 0.34 from that at 708 cm⁻¹ (86% O and 14% As). The lowest vibration that adds 0.1 or more is at 94 cm⁻¹ (78% Cu and 16% O), and adds 0.31. The polar vibrations' mean frequency, weighted by what each adds and taken over inverse squares, is 207 cm⁻¹.", "The lowest optical vibration's kinetic energy is 85% Cu and 12% O, and the highest one's 86% O and 14% As.", "Where the gap without exact exchange is narrow or closed, as it is here, HSE06's electronic permittivity can be far off.", "The structure's symmetry forbids piezoelectricity.", "For comparison, the crystal was relaxed again and calculated wholly in PBEsol, with a U of 7 eV on Cu. Its volume there is 0.6% smaller. That gives a mean electronic permittivity of 4.60 and a static one of 8.97, with the lowest vibration at 88 cm⁻¹. That relaxation, and any run in PBEsol with phonons or Berry phases, count in this record's times, but not in its values.", "The remaining notes are on the crystal's structure and ground state.", "Without a U, the gap in r²SCAN of a compound with moments on an open d shell can be several times too narrow."]}, "run_times": {"this_property": ["r²SCAN finite-difference Γ-point phonons with their ground state (26 atoms, 72 k-points, spin-polarised): 1.7 h on 16 vCPUs (Intel Xeon).", "r²SCAN single point with Berry-phase polarisation, 40 runs (26 atoms, 210 k-points, spin-polarised): 5.2 to 12 min each on 16 vCPUs, summing to 4.8 h.", "HSE06 single point (26 atoms, 32 k-points, spin-polarised): 65 s on 16 vCPUs (AMD EPYC).", "HSE06 DFPT permittivity and Born charges with their ground state (26 atoms, 32 k-points, spin-polarised): 30 min on 32 vCPUs (AMD EPYC).", "PBEsol+U single point, 3 runs (26 atoms, spin-polarised): from 7 s (36 k-points) to 29 s (140 k-points) on 16 vCPUs (AMD EPYC), summing to 47 s.", "PBEsol+U search for the lowest filling of the orbitals (26 atoms, 12 k-points, spin-polarised, light settings): 18 s on 4 vCPUs (AMD EPYC).", "PBEsol+U relaxation (26 atoms, 36 k-points, spin-polarised, 7 steps): 22 s on 16 vCPUs (AMD EPYC).", "PBEsol+U single point with band energies, 2 runs (26 atoms, 140 k-points, spin-polarised): 32 s (bands at 115 k-points) and 35 s (bands at 61 k-points) on 16 vCPUs (AMD EPYC).", "PBEsol+U DFPT Γ-point phonons, permittivity and Born charges with their ground state (26 atoms, 60 k-points, 96-point k-mesh for the field's response in a reduced basis, spin-polarised): 92 min on 16 vCPUs (AMD EPYC).", "Together these used 146 vCPU-hours."]}}